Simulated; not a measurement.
{"formula": "Zr4SnTe5", "space_group": "C2/m", "property": "band gap", "method": {"name": "HSE06, without phonons or spin–orbit coupling, but for the values that name the coupling", "program": "dft", "known_error": "In our tests HSE06 closed several narrow gaps, of up to 0.3 eV, and an optical one of 0.75 eV. A zero can also be false where the real crystal has a lower symmetry."}, "notes": ["The calculation keeps the crystal's symmetry, so it could miss a gap that needs orbitals or charges to order, or atoms to pair."], "values": {"band_gap_eV": 0.0, "band_gap_with_spin_orbit_eV": 0.0}, "structure": {"cell": {"a": 17.654, "b": 4.024, "c": 8.269, "beta": 101.68}, "sites": [["Zr", "4i", 0.1663, 0, 0.076], ["Zr", "4i", 0.497, 0, 0.7549], ["Sn", "2a", 0, 0, 0], ["Te", "2c", 0, 0, 0.5], ["Te", "4i", 0.3325, 0, 0.1856], ["Te", "4i", 0.3315, 0, 0.668]], "relaxed_in": "r²SCAN+rVV10", "starting_structure": "a calculated one from the Alexandria database"}, "ground_state": {"method": "r²SCAN+rVV10", "program": "dft", "energy_above_hull_meV_per_atom": 99, "band_gap_eV": 0.0, "band_gap_with_spin_orbit_eV": 0.0, "magnetic_order": "none"}, "notes_on_the_results": {"notes": ["When HSE06 is made self-consistent with spin–orbit coupling, there is still no gap."]}, "run_times": {"this_property": ["HSE06 single point with band energies (10 atoms, 64 k-points, bands at 10 k-points): 71 s on 16 vCPUs (Intel Xeon).", "r²SCAN+SOC single point with band energies (10 atoms, 108 k-points, with a search for the band edges over many further k-points): 70 s on 16 vCPUs (Intel Xeon).", "HSE06+SOC single point with band energies (10 atoms, 64 k-points, bands at 4 k-points): 6.6 min on 32 vCPUs (Intel Xeon).", "r²SCAN single point (10 atoms, 36 k-points): 12 s on 4 vCPUs (Intel Xeon).", "r²SCAN single point (10 atoms, 288 k-points): 15 s on 16 vCPUs (Intel Xeon).", "r²SCAN single point with band energies (10 atoms, 160 k-points, bands at 225 k-points): 21 s on 16 vCPUs (Intel Xeon).", "Together these used 4.3 vCPU-hours."]}}